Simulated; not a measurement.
{"formula": "CdTiSiO5", "space_group": "C2/c", "property": "band gap", "method": {"name": "HSE06, without phonons or spin–orbit coupling, but for the values that name the coupling", "program": "dft"}, "notes": ["Coordinates of k are in the reciprocal axes of the conventional cell."], "values": {"band_gap_eV": 4.19, "gap_type": "indirect", "valence_top_at": "zone-boundary point k = (0.5, 0.5, −0.5)", "conduction_bottom_at": "Γ", "least_direct_gap_eV": 4.29, "least_direct_gap_at": "Γ", "band_gap_with_spin_orbit_eV": 4.18}, "structure": {"cell": {"a": 6.561, "b": 8.603, "c": 7.091, "beta": 114.21}, "sites": [["Cd", "4e", 0, 0.3298, 0.25], ["Ti", "4a", 0, 0, 0], ["Si", "4e", 0, 0.6797, 0.25], ["O", "4e", 0, 0.0739, 0.25], ["O", "8f", 0.1041, 0.2118, 0.6217], ["O", "8f", 0.1848, 0.4379, 0.911]], "relaxed_in": "r²SCAN", "starting_structure": "a calculated one from the Alexandria database"}, "ground_state": {"method": "r²SCAN", "program": "dft", "energy_above_hull_meV_per_atom": 7, "band_gap_eV": 3.02, "magnetic_order": "none"}, "notes_on_the_results": {"notes": ["The gap with spin–orbit coupling is HSE06's, less the 0.01 eV that the coupling takes from the gap in r²SCAN on this structure."], "on_the_method": {"known_error": "In our tests on 35 oxides of early transition metals to which it gave over 4 eV, HSE06's gap was always wider than the measured one, mostly an edge of absorption, by 1.0 eV on average."}}, "run_times": {"this_property": ["HSE06 single point with band energies (16 atoms, 30 k-points, bands at 4 k-points): 21 s on 16 vCPUs (Intel Xeon).", "r²SCAN+SOC single point with band energies (16 atoms, 48 k-points, with a search for the band edges over many further k-points): 6 s on 16 vCPUs (AMD EPYC).", "Together these used 7.2 vCPU-minutes.", "Of these, the runs added for a study of the band edges with spin–orbit coupling (methods run: r²SCAN+SOC) used 96 vCPU-seconds.", "A calculation may also rest on runs that weren't added for it."]}}